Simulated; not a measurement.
{"step": "Hf(NH2)Cl2* + H* → Hf(NH2)Cl* + HCl*", "face": "HfN(100)", "about": "Part of a network of reactions for the thermal atomic layer deposition of HfN on itself. The slab was cut from the crystal at rev-vdW-DF2's lattice (a = 4.529 Å), and is 6.9 Å thick, with its lowest 50% of atoms held and Hf and N outermost. In rev-vdW-DF2 it had the lowest surface energy of 6 endings with the film's own formula, of 6 low-index faces that aren't polar, each in its smallest cell. In rev-vdW-DF2's tests of this slab with Cl, CO and an adatom, a finer k-mesh than the energies' moved an energy of adsorption by up to 0.02 eV (1.1%), a wider cell (where the site was the same) by 0.01 eV (0.6%), and more held layers by 0.07 eV (3.0%), where the percentages are of those energies' mean size. Its low work function can bring the program's warning of density in the vacuum, but 7.5 Å more vacuum moved the energies of NH₃, NH₂ and Br by at most 0.001 eV (0.1% of their binding). Vibrations are taken on a rigid slab, so by the reduced mass the stretch of a bond to one of its N, other than H's, can be a quarter or more too low.", "method": "Plane-wave PAW DFT in our DFT code. rev-vdW-DF2 made the structures and vibrations, from starts that learned potentials proposed, and r²SCAN+rVV10, optB88-vdW and RPBE are single points on those structures. optB88-vdW is close kin to rev-vdW-DF2, so their agreement shows little, and RPBE has no dispersion, so it binds large fragments too weakly. A star marks what is adsorbed. Each fragment is alone in its cell on a clean face, where a film that grows is crowded and rough. Energies are electronic, with no zero-point energy unless they say so. The slab is Hf40N40, with its lowest 40 atoms held, in a cell of 1.03 nm² by 25 Å, with a dipole correction. Its k-mesh is 2×2 shifted for structures and 3×3 for energies, which are extrapolated from a Gaussian smearing of 0.2 eV. Each energy had a search for lower electronic states. rev-vdW-DF2's also tested for a magnet, and the other methods have spin only where it found one. Reactants and products are each at their lowest found, and apart, from runs that aren't among those timed here.", "search": "The learned potential PET-MAD began 36 scans and 80 guesses with the bonds half made, and refined the lowest.", "known_errors": ["Against 9 binding energies of H, O and small molecules on Ru, Rh and Ir, derived from measurements, the mean absolute error was 0.33 eV (29% of the mean size) in rev-vdW-DF2, 0.49 (43%) in r²SCAN+rVV10, 0.33 (29%) in optB88-vdW and 0.29 (25%) in RPBE. In rev-vdW-DF2, all of them were too strong. RPBE's error is mostly that of NH₃ and two alkanes, which it binds too weakly or not at all. In rev-vdW-DF2, 7 differences between them of over 0.2 eV (0.61 on average) were 25% off, and 100% had the right sign. So rev-vdW-DF2 missed our pass mark (0.2 eV and 25%, with differences under 50% off and 85% right in sign). Trends between faces are barely tested. No measured case had a halogen, a precursor or a large ligand, or was on Mo or a compound.", "In all 26 whole reactions that were checked against tabulated enthalpies (of metal halides, carbonyls and RuO₄), all four methods put the way from the gaseous precursor to the film too far uphill, by a mean 1.6 to 1.9 eV a molecule (47% to 57% of the mean size). Their spread doesn't show this error, and how it's shared among the steps is unknown.", "A random 162 steps were searched again on PET-MAD alone, about three times as hard and from another seed. In rev-vdW-DF2 its top was over 0.1 eV lower (about 14% of a typical barrier) in 24, and that much higher in 11. Only 10 of the lower ones were converged saddles that lead to the products, and those were at most 0.5 eV lower.", "As a test of the program alone, VASP made r²SCAN+rVV10 single points on the same structures for 1099 steps of smaller fragments without spin. Its barriers differed from our DFT code's by a mean 0.004 eV (0.6% of their mean size), and by at most 0.03."], "outcome": "Its barrier is unknown, which doesn't show that the step is slow. The search with the potential found no path from these reactants to these products.", "notes": ["HCl* has no energy, as it relaxed to Cl* + H*."], "run_times": ["a search for a fragment's poses with the learned potential PET-MAD (86 atoms): 323 s on 16 vCPUs (AMD EPYC).", "a search for a step's saddles with the learned potential PET-MAD (87 atoms): 2,515 s on 16 vCPUs (AMD EPYC)."]}